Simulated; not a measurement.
{"material": "amorphous Hf₀.₈Ba₀.₂O₁.₈ on GaN", "family": "amorphous insulators on GaN and silicon carbide", "design": {"channel": "GaN", "host": "Hf", "guest": "Ba", "share": 0.2, "nitrogen": 0}, "what": "one cell of amorphous Hf₀.₈Ba₀.₂O₁.₈", "formula": "Ba7Hf28O63", "method": "Quenched from the melt with the learned potential PET-MAD, which also gave the vibrations, and relaxed with its cell in r²SCAN (our DFT code). The gap with vibrations is from one snapshot, so its difference from the gap at rest is noisy. A gap is at Γ. It passes over one filled level for every 20 anions, and up to as many empty ones that are spread over fewer than ten atoms. The optical permittivity is from r²SCAN in VASP.", "check_against_measurements": {"summary": "Barriers for holes were compared with 18 photoemission values from three groups, mostly of simple oxides on GaN. A change of insulator within one group's values was 0.63 eV off, against 1.03 eV for predicting no change, but among the metal oxides alone it was hardly better than predicting no change. Barriers for electrons failed the same check (1.6 eV off, no better than no change), and oxynitrides, the interface's own dipole and the other properties are unchecked.", "properties": {"barrier for holes": {"bar": "missed, with an error in a change of 0.63 eV, where 0.5 was allowed and predicting no change gives 1.03", "least_change_taken_as_resolved": "0.65 eV"}}, "failed": {"barrier for electrons": "an error in a change of 1.63 eV, against a bar of 0.50 and 1.60 for predicting no change"}}, "known_limit": "Against 12 measured cases on GaN and SiC, ten of this method's conduction edges were within about 0.8 eV, as often high as low. MgO's was about 3 eV too low, and that of an oxide of Al and Ti 1.5 eV too high. So a change in the barrier for electrons between insulators was no better than predicting none.", "caveats": ["By our own rule, a cell is partly crystallised if its cations' strongest Bragg peak is over half a perfect crystal's. Glassy ones have 0.15 to 0.4 of it, and some lie between.", "The hybrid's gaps of these glasses can miss those of real films by about 2 eV either way. Silica's is 9.9 eV against a measured 8.9 (Afanas'ev and Stesmans, 2000), and MgO's barriers on GaN are 2.3 eV for holes and 0.1 for electrons, against a measured 1.2 and 2.8 (Supardan and colleagues, 2019)."], "quench_ps": 13.8, "partly_crystallised": false, "density_g_cm3": 7.664, "optical_permittivity_zz": 3.642, "gap_ev": {"r2scan": 4.28, "hse06": 5.276, "dielectric_dependent_pbe0": 6.249, "dielectric_dependent_pbe0_with_vibrations": 6.0}, "cations": {"Ba": {"anions_around": 5.429, "median_bond_angstrom": 2.702}, "Hf": {"anions_around": 6.036, "median_bond_angstrom": 2.094}}, "largest_force_left_ev_angstrom": 0.049, "structure_from_learned_potential": {"lattice_angstrom": [[11.465, 0.0, 0.0], [0.0, 11.465, 0.0], [0.0, 0.0, 11.465]], "sites_fractional": [["O", 0.646, 0.559, 0.0344], ["O", 0.0806, 0.6814, 0.3433], ["O", 0.548, 0.2258, 0.5391], ["O", 0.3008, 0.2137, 0.3461], ["Ba", 0.8916, 0.3267, 0.2079], ["Hf", 0.9219, 0.3376, 0.8149], ["O", 0.5402, 0.7499, 0.5457], ["Hf", 0.5855, 0.0724, 0.4871], ["Hf", 0.0781, 0.0352, 0.1462], ["O", 0.3913, 0.0965, 0.1184], ["O", 0.1827, 0.9012, 0.1023], ["Hf", 0.1357, 0.1695, 0.4083], ["O", 0.2607, 0.6565, 0.8185], ["O", 0.9965, 0.1213, 0.2786], ["O", 0.267, 0.4977, 0.3213], ["Ba", 0.3155, 0.0026, 0.6786], ["O", 0.4347, 0.567, 0.1186], ["O", 0.4109, 0.795, 0.7181], ["Hf", 0.3143, 0.2052, 0.9869], ["Hf", 0.2509, 0.4719, 0.8612], ["O", 0.6236, 0.8908, 0.3961], ["O", 0.7439, 0.8213, 0.6376], ["Hf", 0.4605, 0.9539, 0.9965], ["O", 0.7676, 0.0731, 0.4756], ["Hf", 0.591, 0.6407, 0.1876], ["Hf", 0.3682, 0.0632, 0.2911], ["Hf", 0.095, 0.4964, 0.3603], ["O", 0.9115, 0.5198, 0.3594], ["Ba", 0.4546, 0.3756, 0.3938], ["O", 0.6169, 0.7961, 0.1261], ["O", 0.2628, 0.4396, 0.6791], ["O", 0.3073, 0.3887, 0.0299], ["O", 0.546, 0.3661, 0.1863], ["Ba", 0.8054, 0.8553, 0.991], ["Hf", 0.4344, 0.6932, 0.855], ["Hf", 0.2582, 0.5281, 0.146], ["Hf", 0.715, 0.5444, 0.8568], ["O", 0.0814, 0.4204, 0.8187], ["Hf", 0.9057, 0.6888, 0.3022], ["O", 0.7238, 0.6661, 0.3112], ["O", 0.1993, 0.0101, 0.3072], ["Hf", 0.5876, 0.8422, 0.7048], ["Hf", 0.5119, 0.4337, 0.0158], ["Hf", 0.5852, 0.2003, 0.1335], ["Hf", 0.1761, 0.8145, 0.2742], ["O", 0.6325, 0.3966, 0.8822], ["O", 0.4894, 0.6612, 0.3292], ["O", 0.2747, 0.2735, 0.8287], ["O", 0.4261, 0.5161, 0.877], ["O", 0.7936, 0.9746, 0.2337], ["O", 0.0586, 0.5357, 0.5362], ["O", 0.6042, 0.665, 0.793], ["O", 0.9947, 0.0848, 0.4997], ["O", 0.7416, 0.2243, 0.1038], ["O", 0.0748, 0.4896, 0.1782], ["Hf", 0.1581, 0.2982, 0.6922], ["Ba", 0.5824, 0.2126, 0.7739], ["O", 0.9629, 0.0162, 0.0205], ["O", 0.2275, 0.7003, 0.1519], ["Hf", 0.6281, 0.94, 0.2259], ["O", 0.2783, 0.7963, 0.4179], ["O", 0.8983, 0.4225, 0.9688], ["O", 0.4202, 0.9982, 0.4535], ["O", 0.8657, 0.819, 0.4271], ["O", 0.8968, 0.6671, 0.1346], ["O", 0.4934, 0.2547, 0.9884], ["O", 0.0101, 0.8829, 0.263], ["O", 0.0459, 0.1878, 0.8006], ["O", 0.4391, 0.8989, 0.2403], ["O", 0.0281, 0.7421, 0.9491], ["O", 0.1695, 0.9139, 0.8515], ["O", 0.8323, 0.4665, 0.7299], ["O", 0.1649, 0.5678, 0.9893], ["O", 0.2038, 0.181, 0.5723], ["O", 0.5711, 0.8865, 0.8766], ["O", 0.8089, 0.2138, 0.7363], ["Hf", 0.8936, 0.4679, 0.5447], ["Hf", 0.8986, 0.9873, 0.3702], ["O", 0.3855, 0.0647, 0.8898], ["O", 0.3784, 0.7968, 0.9828], ["O", 0.9872, 0.3226, 0.6293], ["O", 0.5591, 0.0045, 0.6488], ["Hf", 0.1917, 0.7746, 0.9731], ["O", 0.5596, 0.1088, 0.2955], ["Hf", 0.4501, 0.813, 0.401], ["Hf", 0.0342, 0.0242, 0.8638], ["Hf", 0.8667, 0.1911, 0.5739], ["Ba", 0.9413, 0.7402, 0.7105], ["O", 0.0718, 0.3248, 0.387], ["O", 0.849, 0.6425, 0.8989], ["O", 0.915, 0.9388, 0.7903], ["O", 0.1613, 0.155, 0.0535], ["Ba", 0.2649, 0.6358, 0.5868], ["O", 0.8132, 0.3244, 0.4822], ["O", 0.6049, 0.0246, 0.0698], ["Hf", 0.9804, 0.5787, 0.0119], ["Hf", 0.7087, 0.7414, 0.4838], ["O", 0.7916, 0.6067, 0.5493]]}, "structure_after_r2scan": {"lattice_angstrom": [[11.793, 0.08, -0.171], [0.08, 11.481, -0.087], [-0.171, -0.087, 11.152]], "sites_fractional": [["O", 0.6472, 0.5516, 0.0368], ["O", 0.0758, 0.6843, 0.3525], ["O", 0.5563, 0.2208, 0.5557], ["O", 0.3025, 0.2146, 0.3623], ["Ba", 0.887, 0.3187, 0.1971], ["Hf", 0.929, 0.3426, 0.812], ["O", 0.5485, 0.7477, 0.5384], ["Hf", 0.5915, 0.0698, 0.4956], ["Hf", 0.0844, 0.0402, 0.1426], ["O", 0.3917, 0.1116, 0.1272], ["O", 0.1811, 0.901, 0.1013], ["Hf", 0.1361, 0.1652, 0.4086], ["O", 0.2571, 0.6605, 0.8167], ["O", 0.9991, 0.1269, 0.2734], ["O", 0.2699, 0.5016, 0.3273], ["Ba", 0.3218, 0.9994, 0.6806], ["O", 0.4351, 0.5766, 0.1035], ["O", 0.4091, 0.7817, 0.7055], ["Hf", 0.311, 0.2101, 0.9876], ["Hf", 0.2502, 0.4745, 0.8573], ["O", 0.6243, 0.8914, 0.3933], ["O", 0.7401, 0.805, 0.6532], ["Hf", 0.4441, 0.9503, 0.0131], ["O", 0.7671, 0.0719, 0.4763], ["Hf", 0.5921, 0.6429, 0.1843], ["Hf", 0.3683, 0.0685, 0.2994], ["Hf", 0.1007, 0.4917, 0.3557], ["O", 0.9196, 0.5012, 0.3494], ["Ba", 0.4551, 0.3732, 0.4128], ["O", 0.625, 0.7982, 0.1275], ["O", 0.2567, 0.4395, 0.6703], ["O", 0.3083, 0.3938, 0.0294], ["O", 0.5311, 0.3715, 0.1899], ["Ba", 0.8238, 0.8501, 0.0053], ["Hf", 0.4294, 0.6956, 0.8573], ["Hf", 0.269, 0.5334, 0.1478], ["Hf", 0.7144, 0.5418, 0.8582], ["O", 0.0815, 0.4273, 0.8151], ["Hf", 0.9004, 0.6726, 0.3212], ["O", 0.7205, 0.6581, 0.3126], ["O", 0.2037, 0.0146, 0.3094], ["Hf", 0.5825, 0.8282, 0.7089], ["Hf", 0.5104, 0.435, 0.0064], ["Hf", 0.5715, 0.2067, 0.1389], ["Hf", 0.1687, 0.8151, 0.2773], ["O", 0.6268, 0.3974, 0.8719], ["O", 0.4859, 0.6648, 0.3187], ["O", 0.2664, 0.2776, 0.8274], ["O", 0.421, 0.5167, 0.8676], ["O", 0.7908, 0.9855, 0.2239], ["O", 0.0587, 0.5297, 0.5352], ["O", 0.5997, 0.6587, 0.7987], ["O", 0.9922, 0.087, 0.4967], ["O", 0.7201, 0.2329, 0.0955], ["O", 0.0826, 0.4904, 0.1732], ["Hf", 0.1548, 0.3004, 0.6864], ["Ba", 0.6135, 0.186, 0.8052], ["O", 0.9699, 0.0219, 0.0126], ["O", 0.225, 0.7013, 0.1582], ["Hf", 0.6304, 0.9481, 0.222], ["O", 0.285, 0.8024, 0.4147], ["O", 0.9053, 0.4186, 0.9735], ["O", 0.4283, 0.9969, 0.4575], ["O", 0.8611, 0.8283, 0.4194], ["O", 0.905, 0.663, 0.1475], ["O", 0.4861, 0.2571, 0.9832], ["O", 0.0141, 0.8968, 0.2617], ["O", 0.0462, 0.1922, 0.8], ["O", 0.4432, 0.9073, 0.2278], ["O", 0.0245, 0.7392, 0.9567], ["O", 0.1569, 0.9053, 0.8388], ["O", 0.8333, 0.4717, 0.723], ["O", 0.1691, 0.5723, 0.9891], ["O", 0.1982, 0.1681, 0.5791], ["O", 0.5398, 0.8691, 0.8828], ["O", 0.818, 0.2176, 0.7386], ["Hf", 0.8996, 0.465, 0.5383], ["Hf", 0.9006, 0.991, 0.3619], ["O", 0.3681, 0.0588, 0.8999], ["O", 0.3635, 0.7959, 0.9868], ["O", 0.9861, 0.3216, 0.6243], ["O", 0.5688, 0.994, 0.6572], ["Hf", 0.1873, 0.7712, 0.9674], ["O", 0.5587, 0.1126, 0.3033], ["Hf", 0.4528, 0.8148, 0.3941], ["Hf", 0.0311, 0.0247, 0.8503], ["Hf", 0.8662, 0.1908, 0.5705], ["Ba", 0.9421, 0.7325, 0.7164], ["O", 0.0839, 0.3241, 0.3883], ["O", 0.8471, 0.6363, 0.9081], ["O", 0.9108, 0.9419, 0.7791], ["O", 0.167, 0.1625, 0.0614], ["Ba", 0.253, 0.6418, 0.5804], ["O", 0.8162, 0.3228, 0.4726], ["O", 0.5916, 0.0293, 0.0646], ["Hf", 0.9874, 0.5755, 0.0206], ["Hf", 0.7141, 0.752, 0.4838], ["O", 0.8273, 0.6241, 0.5224]]}, "run_times": ["r²SCAN and HSE06 on the channel's crystal in our DFT code (4 atoms): 11 s on 16 vCPUs (Intel Xeon).", "melt, quench and vibrations of the glass with PET-MAD, 6 runs (98 atoms): 853 to 956 s each on 4 vCPUs (Intel Xeon).", "r²SCAN relaxation of the glass in our DFT code, 6 runs (98 atoms): 169 to 1,075 s each on 16 vCPUs (AMD EPYC, Intel Xeon).", "levels of the glass in our DFT code, once with HSE06 and twice with dielectric-dependent PBE0, 6 runs (98 atoms): 490 to 875 s each on 16 vCPUs (AMD EPYC, Intel Xeon).", "melt and quench of the insulator on the channel with PET-MAD, 10 runs (275 atoms): 776 to 3,564 s each on 16 vCPUs (AMD EPYC, Intel Xeon).", "r²SCAN relaxation of the stack in our DFT code, 10 runs (365 atoms): 426 to 1,045 s each on 16 vCPUs (AMD EPYC, Intel Xeon)."]}